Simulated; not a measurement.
{"formula": "Na3LuCl6", "space_group": "R-3", "property": "relaxed structure and formation energy", "method": {"name": "r²SCAN+rVV10", "program": "dft"}, "notes": ["A learned potential took the relaxation's first steps, and DFT finished it. No distortion of lower symmetry was looked for, except any that an order of spins or orbitals brings, so the crystal may be unstable against one.", "The hull is built from a list of measured and predicted phases of these elements, in the same method. Most of those were relaxed by a learned potential and then loosely by DFT, which in a few left the potential's cell as it was.", "A label such as Na1 counts that element's sites, in the structure's order.", "The formation energy is relative to bcc Na, hcp Lu (ferromagnetic in r²SCAN+rVV10, unlike the real metal; the moments lower that metal by about 25 meV per Lu atom) and Cl₂ molecules.", "The gap of a halide in r²SCAN+rVV10 is typically 25 to 35% too narrow, by our tests."], "structure": {"cell": {"a": 6.921, "c": 18.276}, "sites": [["Na", "3a", 0, 0, 0], ["Na", "6c", 0, 0, 0.3019], ["Lu", "3b", 0, 0, 0.5], ["Cl", "18f", 0.0236, 0.3098, 0.5846]], "relaxed_in": "r²SCAN+rVV10", "before_relaxation": {"source": "a calculated one from the Open Quantum Materials Database", "space_group": "R-3", "cell": {"a": 7.037, "c": 18.333}, "sites": [["Na", "3a", 0, 0, 0], ["Na", "6c", 0, 0, 0.2991], ["Lu", "3b", 0, 0, 0.5], ["Cl", "18f", 0.0223, 0.3046, 0.5847]]}}, "values": {"formation_energy_eV_per_atom": -2.334, "energy_above_hull_meV_per_atom": 12, "cohesive_energy_eV_per_atom": 3.92, "band_gap_eV": 6.2, "gap_is_direct": true, "least_direct_gap_eV": 6.2, "density_g_per_cm3": 3.0, "volume_Å3_per_atom": 25.27, "magnetic_order": "none", "dimensions_of_bonding": 3, "is_polar": false, "nearest_neighbours_Å": {"Lu–Cl": 2.58, "Na–Cl": 2.72}, "neighbours": {"Na1": "6 Cl at 2.77 Å [NaCl₆ octahedron, angles 87 to 93°]", "Na2": "6 Cl (3 at 2.72 and 3 at 2.93 Å) [NaCl₆ octahedron, angles 75 to 109°]", "Lu": "6 Cl at 2.58 Å [LuCl₆ octahedron]", "Cl": "1 Lu at 2.58 Å and 3 Na (1 at 2.72, 1 at 2.77 and 1 at 2.93 Å)"}, "shortest_distances_of_other_pairs_Å": {"Na–Lu": 3.62}, "lowest_mixture_of_other_formulas": [{"formula": "NaLuCl4", "space_group": "Pbcn", "share_of_atoms": 0.6, "formation_energy_eV_per_atom": -2.469, "structure_is_from": "the Materials Project"}, {"formula": "NaCl", "space_group": "Fm-3m", "share_of_atoms": 0.4, "formation_energy_eV_per_atom": -2.147, "structure_is_from": "the Materials Project"}], "energy_above_that_mixture_meV_per_atom": 6}, "notes_on_the_results": {"notes": ["Through its 6 Cl, Na1 shares edges with 6 Na, and corners with 6 Lu. Through its 6 Cl, Na2 shares a face with 1 Lu, edges with 6 Na, and corners with 3 Lu. Through its 6 Cl, Lu shares faces with 2 Na, and corners with 12 Na.", "The crystal lies 12 meV per atom above another structure of this formula, one built by analogy with a form of Na₃GdBr₆, in space group R3. That structure has a formation energy of −2.346 eV per atom and 24.9 Å³ per atom, and is listed with 10 atoms in its primitive cell. On its own mesh of k-points, that structure's gap is 6.2 eV in r²SCAN+rVV10.", "The relaxed crystal is itself among the listed phases, one built by analogy with a form of Na₃YCl₆.", "No moments survive from a start with parallel spins.", "The band gap is direct, at Γ."], "on_the_method": {"known_error": "On compounds with a large volume per atom in our tests, it missed measured formation enthalpies by 0.06 eV per atom and volumes by 1.7% on average. Its competing phases and elements may have used any of our builds. Put on one zero, their energies agreed within 0.13 meV per atom in nine of ten, but about one magnetic run in fifty ended in another state."}}, "run_times": {"relaxation_and_ground_state": ["The learned potential PET-MAD, first guess at the structure, which DFT may not use (10 atoms): 13 s on 4 vCPUs (Intel Xeon).", "r²SCAN+rVV10 single point, 2 runs (10 atoms): 11 s (50 k-points, spin-polarised) and 18 s (196 k-points) on 4 vCPUs (Intel Xeon).", "r²SCAN+rVV10 relaxation (10 atoms, 50 k-points, 5 steps): 6 s on 16 vCPUs (AMD EPYC).", "r²SCAN+rVV10 single point with band energies, 2 runs (10 atoms, 50 k-points): 5 s (bands at 3 k-points) and 9 s (bands at 40 k-points) on 4 vCPUs (AMD EPYC).", "Together these used 5.3 vCPU-minutes."]}}